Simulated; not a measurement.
{"formula": "C12H7Br2N", "space_group": "P2_1", "property": "spin–orbit splittings at the band edges", "method": {"name": "r²SCAN with spin–orbit coupling", "program": "dft", "known_error": "In our tests on 11 semiconductors with no atom heavier than tellurium, r²SCAN's split-off energies were typically 5% under the measured ones (in Carrier and Wei, arXiv:cond-mat/0403409), while its gaps are usually too narrow, and its spin splittings have had only one test against measurement (Sakano et al., arXiv:1205.3005)."}, "notes": ["The bands, and so the gap, were made self-consistent with spin–orbit coupling, with no atom moved.", "Coordinates of k are in the reciprocal axes of the conventional cell.", "The remaining notes are on the crystal's structure and ground state.", "In a crystal of molecules, the gap in r²SCAN+rVV10 was typically 35 to 45% narrower than by G₀W₀ in our tests."], "structure": {"cell": {"a": 3.864, "b": 10.93, "c": 11.803, "beta": 89.71}, "sites": [["C", "2a", 0.0478, 0, 0.4309], ["C", "2a", 0.0796, 0.9218, 0.8417], ["C", "2a", 0.1105, 0.9515, 0.5378], ["C", "2a", 0.126, 0.9156, 0.7249], ["C", "2a", 0.1511, 0.9329, 0.3369], ["C", "2a", 0.1936, 0.8238, 0.9063], ["C", "2a", 0.2788, 0.8372, 0.552], ["C", "2a", 0.2876, 0.8142, 0.672], ["C", "2a", 0.3222, 0.8213, 0.3511], ["C", "2a", 0.3537, 0.7239, 0.8537], ["C", "2a", 0.3908, 0.772, 0.4567], ["C", "2a", 0.4059, 0.7171, 0.7381], ["H", "2a", 0.0487, 0.499, 0.1187], ["H", "2a", 0.0812, 0.5871, 0.5796], ["H", "2a", 0.1025, 0.5761, 0.3415], ["H", "2a", 0.0996, 0.9668, 0.2524], ["H", "2a", 0.1553, 0.8241, 0.9973], ["H", "2a", 0.4691, 0.1865, 0.5349], ["H", "2a", 0.467, 0.1387, 0.2996], ["N", "2a", 0.0263, 0.9975, 0.6427], ["Br", "2a", 0.467, 0.7353, 0.2185], ["Br", "2a", 0.4931, 0.0909, 0.055]], "relaxed_in": "r²SCAN+rVV10", "starting_structure": "a measured one from the Crystallography Open Database"}, "values": {"r²SCAN_gap_without_the_coupling_eV": 2.93, "r²SCAN_gap_with_the_coupling_eV": 2.93, "valence_top_at": "near k = (0.25, 0, 0.5)", "conduction_bottom_at": "zone-boundary point k = (0.5, 0, 0)", "valence_spin_splitting_meV": 3, "conduction_spin_splitting_meV": 0, "conduction_spin_splitting_coefficient_α_eV_Å": "under 0.05"}, "ground_state": {"method": "r²SCAN+rVV10", "program": "dft", "energy_above_hull_meV_per_atom": 238, "magnetic_order": "none"}, "notes_on_the_results": {"notes": ["Without the coupling, neither edge is a threefold level that lies clear of the other bands, so no split-off energy is given.", "Spins at the valence edge: the band's two branches lie 3.4 meV apart. The edge is a valley away from the k-points at which time reversal makes them meet, so it has no linear coefficient.", "Spins at the conduction edge: the band's two branches lie within 1 meV of each other. Near the zone-boundary point k = (0.5, 0, 0) they have no splitting that is linear in k, or one with a coefficient under 0.05 eV Å. The fit gives about 0.006, which is too small to be resolved here.", "The remaining notes are on the crystal's structure and ground state.", "Its volume ends 5% smaller than in the measured structure from which it began. The calculation leaves out thermal and zero-point expansion."]}, "run_times": {"this_property": ["r²SCAN single point (44 atoms, 20 k-points): 19 s on 4 vCPUs (AMD EPYC).", "r²SCAN single point (44 atoms, 90 k-points): 20 s on 16 vCPUs (AMD EPYC).", "r²SCAN single point with band energies, 3 runs (44 atoms, 20 k-points): from 10 s (bands at 17 k-points) to 34 s (bands at 76 k-points) on 16 vCPUs (AMD EPYC), summing to 60 s.", "r²SCAN+SOC single point with band energies (44 atoms, 20 k-points, with a search for the band edges over many further k-points): 95 s on 16 vCPUs (AMD EPYC).", "Together these used 48 vCPU-minutes."]}}